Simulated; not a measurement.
{"formula": "K2Cu3(SeO3)4", "space_group": "P-1", "property": "altermagnetism and spin splitting", "method": {"name": "r²SCAN+U (U = 3 eV on Cu)", "program": "dft", "known_error": "Its classing of a given order agreed with a second analysis for all 137 antiferromagnets in our tests, so it is as sure as the calculated order and structure."}, "notes": ["The remaining notes are on the crystal's structure and ground state.", "In our tests on ten oxides and oxychlorides of divalent Cu, the gap in r²SCAN with a U missed measured ones by 0.4 eV on average, and was from 1.0 too narrow to 0.4 too wide.", "r²SCAN+U can choose the wrong magnetic order, or give one to a crystal that really has none."], "values": {"is_altermagnet": false, "largest_spin_moment_within_a_sphere_μB": 0.73}, "structure": {"cell": {"a": 5.447, "b": 7.186, "c": 8.389, "alpha": 96.01, "beta": 108.47, "gamma": 92.64}, "sites": [["K", "2i", 0.1504, 0.5845, 0.2932], ["Cu", "1a", 0, 0, 0], ["Cu", "2i", 0.3969, 0.7373, 0.7781], ["Se", "2i", 0.199, 0.1352, 0.4175], ["Se", "2i", 0.4272, 0.1901, 0.8722], ["O", "2i", 0.0508, 0.7243, 0.6115], ["O", "2i", 0.116, 0.9709, 0.2428], ["O", "2i", 0.2715, 0.2143, 0.0284], ["O", "2i", 0.272, 0.76, 0.9732], ["O", "2i", 0.3745, 0.38, 0.7748], ["O", "2i", 0.4407, 0.2797, 0.3961]], "relaxed_in": "r²SCAN+U (U = 3 eV on Cu)", "starting_structure": "a calculated one from the Materials Project"}, "ground_state": {"method": "r²SCAN+U", "program": "dft", "energy_above_hull_meV_per_atom": 0, "magnetic_order": "antiferromagnetic"}, "notes_on_the_results": {"notes": ["In the calculated order, spins are parallel out to 3.56 Å, and opposed in all of the Cu1–Cu2 pairs at 3.73 Å and in all of the Cu2–Cu2 pairs at 4.84 Å. An element's sites are numbered as they come in the structure. The real crystal's pattern can be another.", "It isn't an altermagnet, since a translation takes one spin's atoms to the other's, which makes the two spins' bands the same at every k-point. None of the orders that were searched is one."]}}